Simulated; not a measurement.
{"formula": "Nd2(HPO3)3·H2O", "space_group": "P2_1/c", "property": "electric field gradients and quadrupole couplings", "method": {"name": "r²SCAN", "program": "our DFT code", "known_error": "In our tests on 74 crystals, 83 quadrupole couplings of various elements lay typically 10% from the measured ones, and within 25% four times in five, though small ones can be far off."}, "notes": ["The gradients are for atoms at rest. Vzz is the tensor's principal value of largest size. A coupling is the size of eQVzz/h, for the isotope's tabulated quadrupole moment Q (Stone, IAEA, INDC(NDS)-0833, 2021). A site's number counts its element's sites in the structure's order.", "Our tests had no ²H. Where water or a CH₃, NH₃ or NH₄ group turns, a measured coupling is an average, and can be far smaller.", "Any hyperfine field from the 4f moments of Nd is left out.", "The remaining notes are on the crystal's structure and ground state.", "Nd is calculated as trivalent, with its 4f electrons held in the core, so their moment and levels are left out. Its PAW file is pslibrary's, regenerated with an added f projector that was set by agreement with VASP.", "The gap in r²SCAN is usually too narrow, but the 4f levels that are left out, above all Pr's and Tb's, can really lie inside a wide gap, and make the real one narrower still."], "caution": "Some of these results are doubtful; see the notes after them.", "structure": {"cell": {"a": 9.567, "b": 8.002, "c": 13.512, "beta": 113.47}, "sites": [["Nd", "4e", 0.0906, 0.212, 0.4623], ["Nd", "4e", 0.3162, 0.0799, 0.2675], ["H", "4e", 0.1461, 0.7441, 0.3335], ["H", "4e", 0.2787, 0.0726, 0.8307], ["H", "4e", 0.3055, 0.7291, 0.5207], ["H", "4e", 0.3614, 0.0319, 0.7517], ["H", "4e", 0.4981, 0.1079, 0.0208], ["P", "4e", 0.045, 0.6154, 0.3288], ["P", "4e", 0.2681, 0.6956, 0.1003], ["P", "4e", 0.4448, 0.2498, 0.0547], ["O", "4e", 0.0573, 0.17, 0.1142], ["O", "4e", 0.0614, 0.0876, 0.2903], ["O", "4e", 0.1395, 0.0381, 0.8805], ["O", "4e", 0.1438, 0.5634, 0.045], ["O", "4e", 0.1919, 0.6707, 0.6437], ["O", "4e", 0.3352, 0.1898, 0.1058], ["O", "4e", 0.3456, 0.118, 0.7979], ["O", "4e", 0.3424, 0.1543, 0.4528], ["O", "4e", 0.4129, 0.6184, 0.1815], ["O", "4e", 0.4171, 0.6584, 0.8696]], "relaxed_in": "r²SCAN", "starting_structure": "a measured one from the Crystallography Open Database"}, "values": {"sites": {"Nd1": {"Vzz_1e21_V_per_m2": null}, "Nd2": {"Vzz_1e21_V_per_m2": null}, "H1": {"Vzz_1e21_V_per_m2": 1.7, "asymmetry": 0.02, "isotope": "2H", "quadrupole_coupling_size_MHz": 0.117, "highest_NQR_line_MHz": 0.088}, "H2": {"Vzz_1e21_V_per_m2": 3.34, "asymmetry": 0.14, "isotope": "2H", "quadrupole_coupling_size_MHz": 0.231, "highest_NQR_line_MHz": 0.181}, "H3": {"Vzz_1e21_V_per_m2": 1.72, "asymmetry": 0.04, "isotope": "2H", "quadrupole_coupling_size_MHz": 0.119, "highest_NQR_line_MHz": 0.09}, "H4": {"Vzz_1e21_V_per_m2": 3.3, "asymmetry": 0.13, "isotope": "2H", "quadrupole_coupling_size_MHz": 0.228, "highest_NQR_line_MHz": 0.178}, "H5": {"Vzz_1e21_V_per_m2": 1.78, "asymmetry": 0.02, "isotope": "2H", "quadrupole_coupling_size_MHz": 0.123, "highest_NQR_line_MHz": 0.093}, "P1": {"Vzz_1e21_V_per_m2": -2.54, "asymmetry": 0.68}, "P2": {"Vzz_1e21_V_per_m2": 2.22, "asymmetry": 0.64}, "P3": {"Vzz_1e21_V_per_m2": 2.58, "asymmetry": 0.65}, "O1": {"Vzz_1e21_V_per_m2": 7.48, "asymmetry": 0.26, "Vzz_axis": "towards a neighbouring P", "isotope": "17O", "quadrupole_coupling_size_MHz": 4.63, "highest_NQR_line_MHz": 1.37}, "O2": {"Vzz_1e21_V_per_m2": 7.14, "asymmetry": 0.37, "Vzz_axis": "towards a neighbouring P", "isotope": "17O", "quadrupole_coupling_size_MHz": 4.42, "highest_NQR_line_MHz": 1.29}, "O3": {"Vzz_1e21_V_per_m2": 7.41, "asymmetry": 0.3, "Vzz_axis": "towards a neighbouring P", "isotope": "17O", "quadrupole_coupling_size_MHz": 4.59, "highest_NQR_line_MHz": 1.35}, "O4": {"Vzz_1e21_V_per_m2": 7.5, "asymmetry": 0.05, "Vzz_axis": "towards a neighbouring P", "isotope": "17O", "quadrupole_coupling_size_MHz": 4.64, "highest_NQR_line_MHz": 1.39}, "O5": {"Vzz_1e21_V_per_m2": 7.35, "asymmetry": 0.41, "Vzz_axis": "towards a neighbouring P", "isotope": "17O", "quadrupole_coupling_size_MHz": 4.55, "highest_NQR_line_MHz": 1.32}, "O6": {"Vzz_1e21_V_per_m2": 7.5, "asymmetry": 0.21, "Vzz_axis": "towards a neighbouring P", "isotope": "17O", "quadrupole_coupling_size_MHz": 4.64, "highest_NQR_line_MHz": 1.38}, "O7": {"Vzz_1e21_V_per_m2": -12.9, "asymmetry": 0.79, "Vzz_axis": "at 87° to the line to its nearest atom, an H", "isotope": "17O", "quadrupole_coupling_size_MHz": 7.98, "highest_NQR_line_MHz": 2.18}, "O8": {"Vzz_1e21_V_per_m2": 7.63, "asymmetry": 0.31, "Vzz_axis": "towards a neighbouring P", "isotope": "17O", "quadrupole_coupling_size_MHz": 4.72, "highest_NQR_line_MHz": 1.39}, "O9": {"Vzz_1e21_V_per_m2": 7.81, "asymmetry": 0.37, "Vzz_axis": "towards a neighbouring P", "isotope": "17O", "quadrupole_coupling_size_MHz": 4.84, "highest_NQR_line_MHz": 1.41}, "O10": {"Vzz_1e21_V_per_m2": 7.79, "asymmetry": 0.14, "Vzz_axis": "towards a neighbouring P", "isotope": "17O", "quadrupole_coupling_size_MHz": 4.82, "highest_NQR_line_MHz": 1.44}}}, "ground_state": {"method": "r²SCAN", "program": "our DFT code", "energy_above_hull_meV_per_atom": 27, "magnetic_order_without_4f_moments": "none"}, "notes_on_the_results": {"notes": ["In 10²¹ V/m², Vzz comes out as −8.2 (asymmetry 0.92) at Nd1 and −12.2 (asymmetry 0.64) at Nd2. That isn't given as a value, since the 4f electrons are frozen as a round shell, which leaves out their own gradient.", "By Löwdin's projections, O10's p orbital along the axis of Vzz holds 1.55 electrons, and the two across it 1.77 each on average; O7's p orbital along the axis of Vzz holds 1.93 electrons, and the two across it 1.57 each on average; O9's p orbital along the axis of Vzz holds 1.56 electrons, and the two across it 1.77 each on average. These counts move charge from anions to cations, so they compare only between sites with like neighbours, and to about 0.03 electron. In our tests such counts followed large changes of a gradient, but not always those of about 10%.", "Where the asymmetry is near 1, Vzz's sign and axis say little."]}, "run_times": {"this_property": ["Our DFT code, r²SCAN single point with electric field gradients (80 atoms, 40 k-points): 28 s on 16 vCPUs (AMD EPYC).", "Our DFT code, r²SCAN single point (80 atoms, 40 k-points): 57 s on 16 vCPUs (AMD EPYC).", "Together these used 23 vCPU-minutes."]}}